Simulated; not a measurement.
{"formula": "MgGeSb2", "space_group": "I-42d", "property": "point defect", "of": {"defect": "Ge on Sb's site"}, "method": {"name": "r²SCAN+rVV10 supercell at one k-point, searched from several starting structures in PBEsol, corrected for its size, and set against HSE06's band edges", "program": "VASP 6.6.1, with our DFT code for the band edges and the permittivity, and pydefect 0.10.1 for the correction"}, "notes": ["Charges from +1 to −1 were calculated, in a supercell of 48 atoms whose images lie 11.8 Å apart. There, at one mean-value k-point, away from Γ, VASP relaxed nine defect structures with PBEsol, and then, with r²SCAN+rVV10, the best at each charge that the defect held. A relaxation stops, often at its first step in the second functional, once it is predicted to gain under 4 meV more in the first or 8 meV in the second, and that gain is counted. One that runs out of steps may have up to 50 meV left. The size correction (after Kumagai and Oba) uses a static permittivity of 14.1 to 14.9 by axis.", "Only the nearest neighbours are listed, so longer bonds may be left out.", "The remaining notes are on the crystal's structure and ground state.", "Without spin–orbit coupling, a narrow gap in r²SCAN+rVV10 of a compound of Sb, Te, Hg or Tl can be too wide as well as too narrow.", "With spin–orbit coupling a gap in r²SCAN+rVV10 is usually too narrow, so it needn't be nearer the real one than the gap without."], "caution": "Some of these results are doubtful; see the notes after them.", "structure": {"cell": {"a": 6.41, "c": 12.089}, "sites": [["Mg", "4a", 0, 0, 0], ["Ge", "4b", 0, 0, 0.5], ["Sb", "8d", 0.2717, 0.25, 0.125]], "relaxed_in": "r²SCAN+rVV10", "starting_structure": "a calculated one from the Alexandria database"}, "values": {"host_band_gap_eV": 1.0, "stable_charges": [0, -1], "transition_levels": [{"charges": "0/-1", "above_valence_band_eV": 0.02, "below_conduction_band_eV": 0.98, "kind": "shallow acceptor"}], "formation_energy_with_fermi_level_at_valence_band_top_eV": {"0": 1.09, "-1": 1.11}, "formation_energy_with_fermi_level_in_mid_gap_eV": 0.61, "growth_for_these_energies": {"favours_the_defect": "most", "chemical_potentials_from_elements_at_0_K_eV": {"Ge": 0.0, "Sb": 0.0}, "in_equilibrium_with": ["the phases into which the crystal would decompose, in its place", "elemental Ge", "elemental Sb"]}}, "ground_state": {"method": "r²SCAN+rVV10", "program": "our DFT code", "energy_above_hull_meV_per_atom": 94, "magnetic_order": "none"}, "notes_on_the_results": {"notes": ["Aligned by the mean electrostatic potential, HSE06's valence-band top lies 0.16 eV below r²SCAN+rVV10's, and its conduction-band bottom 0.10 eV above r²SCAN+rVV10's, whose gap is 0.73 eV with the supercell's settings. These values leave out spin–orbit coupling, which narrows the ground state's gap by 0.16 eV. Unless it is said below, a deep level stays put while those edges move, so its depth changes by that edge's shift.", "The level (0/−1) is shallow: no deeper state of its hole was found by a search that began in PBEsol, and a hydrogen-like model with a calculated band mass of 0.28 free-electron masses binds it by roughly 0.018 eV.", "At a charge of −1, it has 2 Ge at 2.47 Å and 2 Mg at 2.62 Å, where Sb had 2 Ge at 2.64 Å and 2 Mg at 2.81 Å.", "These energies put the crystal 94 meV per atom above its competing phases of other formulas, so it is taken as level with them, which narrows the chemical potentials' range or fixes them.", "With the Fermi level at the valence-band top, the formation energy is 1.41 eV at a charge of +1. By these runs that charge is never stable, and in a larger cell the defect may not keep it.", "No growth is in equilibrium with so unstable a crystal. Its own atoms' chemical potentials are on average 0.09 eV higher than those that are used, and one element's may be many times that, which would shift the formation energies, but not the levels."], "on_the_method": {"known_error": "This sort of defect wasn't checked systematically, but donors' levels deeper than 0.1 eV were 0.4 eV from measured ones on average, and anion vacancies' 0.6 eV; formation energies were 0.5 eV off for Schottky and Frenkel pairs, nearly all in halides, and a like calculation of neutral oxygen vacancies was 0.8 eV off."}}, "run_times": {"this_property": ["Our DFT code, r²SCAN single point, 2 runs (8 atoms): 8 s (36 k-points) and 11 s (147 k-points) on 4 vCPUs (AMD EPYC).", "Our DFT code, r²SCAN single point with band energies, 2 runs (8 atoms, 5×5×5 k-mesh): 9 s (bands at 7 k-points) and 21 s (bands at 61 k-points) on 4 vCPUs (AMD EPYC).", "Our DFT code, HSE06 single point with band energies (8 atoms, 75 k-points, bands at 3 k-points): 64 s on 16 vCPUs (AMD EPYC).", "Our DFT code, r²SCAN single point with band energies (8 atoms, 75 k-points, bands at 4 k-points): 7 s on 4 vCPUs (AMD EPYC).", "Our DFT code, r²SCAN DFPT Γ-point phonons, permittivity and Born charges with their ground state (8 atoms, 147 k-points, further k-points of its own for the field's response): 59 s on 16 vCPUs (AMD EPYC).", "pydefect, finite-size charge corrections, 9 runs: 2 to 3 s each on 4 vCPUs, summing to 24 s.", "Its runs, timed or not, include those on the perfect crystal, and any on an element, but not those behind its hull of competing phases."]}}